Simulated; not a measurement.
{"material": "amorphous Hf₆₀Zr₃₃Sr₇ oxide", "nominal_atomic_percent": {"Hf": 20.48, "O": 65.87, "Sr": 2.39, "Zr": 11.26}, "how_its_cells_were_made": "The learned potential PET-MAD-S 1.6 cooled 6 melts of about 98 atoms (starting temperature 4400 to 4500 K) at 97 to 300 K/ps, with its pressure corrected to DFT's, to 45% of their starting temperature, and then to 300 K in a few ps. VASP, in r²SCAN+rVV10 without spin, then relaxed each glass's atoms and volume at 0 K. Springs kept the hot anions from pairing. So fast a quench leaves more disorder than a real glass has, and the composition may really crystallise or unmix.", "cell": "Number 2 of 6. One cell's values scatter about the glass's.", "atoms_in_the_cell": {"Hf": 20, "O": 65, "Sr": 3, "Zr": 11}, "structure": {"method": "A learned potential's quench, last relaxed in r²SCAN+rVV10 by our DFT code.", "cubic_cell_side_angstrom": 10.809, "positions_angstrom": {"Hf": [[0.69, 9.59, 10.65], [4.61, 9.74, 6.02], [3.05, 7.72, 10.79], [1.26, 9.0, 2.87], [4.0, 4.69, 5.86], [6.93, 9.08, 0.38], [0.12, 1.37, 2.85], [8.83, 8.93, 5.86], [1.24, 4.7, 8.53], [6.21, 4.0, 8.43], [2.7, 7.73, 7.68], [7.32, 6.01, 6.06], [9.99, 7.2, 9.24], [10.49, 0.26, 8.05], [5.64, 7.28, 8.9], [5.73, 3.5, 3.36], [3.72, 4.27, 0.64], [7.12, 0.25, 8.45], [1.54, 10.62, 5.46], [8.59, 1.53, 0.52]], "O": [[10.79, 9.68, 6.46], [1.8, 3.82, 1.36], [10.49, 8.86, 1.61], [7.28, 2.24, 7.66], [5.83, 5.23, 4.76], [9.07, 1.09, 9.35], [2.24, 3.77, 6.85], [1.93, 1.3, 1.99], [0.13, 10.45, 3.85], [2.32, 9.18, 1.18], [10.61, 4.4, 7.05], [3.52, 1.46, 10.56], [7.12, 8.25, 2.31], [7.42, 3.03, 4.37], [3.26, 5.09, 3.9], [2.64, 3.86, 9.75], [2.96, 6.3, 6.32], [3.06, 6.15, 1.27], [4.16, 2.79, 2.0], [3.67, 6.57, 9.19], [8.82, 5.42, 4.93], [10.43, 5.84, 2.47], [8.56, 7.65, 0.12], [1.55, 1.78, 4.42], [9.5, 8.1, 4.15], [9.77, 2.02, 6.96], [7.95, 4.67, 7.51], [4.31, 2.93, 4.65], [5.54, 0.15, 7.32], [6.86, 2.67, 1.56], [7.06, 7.97, 5.8], [0.36, 2.91, 9.25], [6.65, 5.72, 9.76], [5.35, 3.54, 10.31], [2.41, 8.97, 9.32], [8.51, 10.6, 7.1], [6.88, 9.04, 9.14], [8.0, 10.64, 1.49], [5.43, 10.19, 1.33], [4.79, 3.43, 7.29], [0.79, 7.46, 10.52], [10.17, 9.33, 9.18], [5.49, 1.12, 3.16], [8.11, 3.36, 10.19], [5.67, 5.81, 7.38], [3.55, 0.61, 5.65], [4.68, 8.36, 7.51], [6.69, 0.82, 10.32], [5.27, 9.22, 4.24], [10.12, 5.22, 9.42], [5.16, 7.93, 0.03], [0.95, 6.72, 8.03], [0.51, 4.31, 4.25], [7.88, 10.73, 4.67], [10.59, 0.72, 0.84], [1.17, 0.45, 9.52], [1.67, 7.28, 3.61], [1.24, 1.14, 6.94], [8.03, 5.38, 2.18], [5.41, 4.97, 1.82], [2.63, 9.1, 6.21], [9.16, 7.41, 7.24], [2.68, 10.18, 3.7], [9.81, 2.26, 4.5], [9.58, 2.72, 1.94]], "Sr": [[0.2, 6.47, 5.63], [3.43, 1.64, 7.97], [4.85, 6.99, 3.16]], "Zr": [[6.63, 10.19, 3.15], [0.59, 2.93, 5.9], [8.16, 1.69, 5.66], [9.32, 4.25, 3.42], [7.05, 4.62, 0.61], [3.41, 1.37, 3.59], [5.24, 1.36, 0.84], [9.28, 3.41, 8.5], [1.65, 5.34, 2.78], [1.59, 2.06, 0.0], [9.12, 7.41, 2.19]]}}, "density": {"method": "The volume that VASP's r²SCAN+rVV10 gave after the learned potential's quench.", "known_error": "It was 4% from the measured density (root mean square) in 45 oxide glasses and dense films.", "g_per_cm3": 7.73}, "thermal_conductivity": {"method": "Calculated by the harmonic theory of Allen and Feldman, in r²SCAN+rVV10 without spin, by our plane-wave PAW DFT code. That relaxed the cell's atoms again at its volume, to 0.003 eV/Å, and found its force constants by perturbation theory, at 500 eV and Γ. They were interpolated to 4×4×4 wavevectors, with the long-ranged forces of the Born charges. A mode's diffusivity sums its couplings to the others by the heat flux, and we gave that sum's delta function a Gaussian's standard deviation of 1.1 meV, which is four spacings of the lower half of the modes. The modes have Bose–Einstein statistics, and the structure is frozen at every temperature. Anharmonicity, the long free paths of sound waves, any electrons' heat and a film's interfaces are left out.", "known_error": "It usually reads low, and it failed its check on films. For about 55 bulk oxide glasses at room temperature, it gave a median 0.8 of the measured value, and 0.65 to 1.1 for eight in ten. About a quarter of those were measured as diffusivities, which we multiplied by our own heat capacities. For 19 oxide and nitride films the median was 0.8 too, but that range was 0.5 to 1.6, and it predicted the changes between one laboratory's films no better than assuming none. In–Zn and In–Ga–Zn oxides read 0.45 to 0.75, and no oxide of Hf or Zr could be checked. Other temperatures are nearly unchecked, and the cold values can be much lower still, as Si₃N₄'s was at 100 K.", "at_300_k_w_per_m_k": 0.858, "along_x_y_and_z_at_300_k_w_per_m_k": [0.831, 0.811, 0.932], "by_temperature_w_per_m_k": {"100 K": 0.409, "150 K": 0.577, "200 K": 0.703, "250 K": 0.793, "300 K": 0.858, "400 K": 0.938, "500 K": 0.982, "600 K": 1.01}}, "dielectric_response": {"method": "Perturbation theory in r²SCAN+rVV10 by our DFT code, on a shifted 2×2×2 mesh, with the ions' part from the harmonic modes at Γ. One soft mode can dominate that part in a cell.", "known_error": "These weren't themselves checked against measurements. In 356 oxide cells both constants were a median 2% above those of a method in VASP, whose static constant erred by about 25% against measured oxides. That one was 1.6 to 1.8 times too high for five of nine films with much La or Zr, and only 0.4 to 0.6 of the four highest measured constants, those of Nb₂O₅, SrTa₂O₆, LaLuO₃ and a bismuth borate.", "electronic_dielectric_constant": 4.4, "static_dielectric_constant": 24.2, "mean_born_charges_e": {"Hf": 4.95, "O": -2.52, "Sr": 2.62, "Zr": 5.19}}, "notes_on_the_results": {"remarks": ["1 of the 6 melts showed Bragg peaks at first, and ended amorphous only when cooled again, faster."]}, "run_times": ["r²SCAN+rVV10 relaxation, perturbation theory with a field and Allen–Feldman sums in our DFT code (99 atoms): 871 s on 16 vCPUs (AMD EPYC)."]}